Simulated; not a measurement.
{"formula": "Hf2TiS6", "space_group": "C2/m", "property": "point defect", "of": {"defect": "interstitial S"}, "method": {"name": "HSE06 supercell at one k-point, with the atoms held where r²SCAN+rVV10 left them after a search in PBEsol, and corrected for its size", "program": "VASP 6.6.1, with our DFT code for the band gap and the permittivities, and pydefect 0.10.1 for the correction"}, "notes": ["Charges from +4 to −2 were calculated, in a supercell of 54 atoms whose images lie 10.7 Å apart. There, at one mean-value k-point, away from Γ, VASP relaxed 23 defect structures with PBEsol, and then, with r²SCAN+rVV10, the best at each charge that the defect held. A relaxation stops, often at its first step in the second functional, once it is predicted to gain under 4 meV more in the first or 8 meV in the second, and that gain is counted. One that runs out of steps may have up to 50 meV left. The size correction (after Kumagai and Oba) uses a static permittivity of 6 to over 200 by axis.", "Only its likeliest places were calculated, so a lower one may have been missed. Only the nearest neighbours are listed, so longer bonds may be left out."], "caution": "Some of these results are doubtful; see the notes after them.", "structure": {"cell": {"a": 13.21, "b": 3.564, "c": 8.495, "beta": 105.65}, "sites": [["Hf", "4i", 0.3342, 0, 0.6719], ["Ti", "2a", 0, 0, 0], ["S", "4i", 0.0262, 0, 0.2949], ["S", "4i", 0.306, 0, 0.3623], ["S", "4i", 0.3689, 0, 0.9778]], "relaxed_in": "r²SCAN+rVV10", "starting_structure": "a calculated one from the Alexandria database"}, "values": {"host_band_gap_eV": 1.31, "stable_charges": null, "transition_levels": [{"charges": "+4/0", "above_valence_band_eV": null, "below_conduction_band_eV": null}]}, "ground_state": {"method": "r²SCAN+rVV10", "program": "our DFT code", "energy_above_hull_meV_per_atom": 14, "magnetic_order": "none"}, "notes_on_the_results": {"notes": ["VASP then ran HSE06 on five of the defect's structures and on the perfect cell, with the atoms held. Those are the states that were stable in r²SCAN or might become so, and the hybrid hasn't tested any other charge. The valence-band top is the perfect cell's highest level, moved by r²SCAN's step from its k-point to the true top, and the gap of 1.3 eV is HSE06's by our DFT code. These values leave out spin–orbit coupling, which hardly changes the ground state's gap.", "As the Fermi level rises through the gap, the defect's charge seems to go from +4 to 0. (+4/0) isn't settled: at a charge of +2, a further electron may well be held like the one before it, but this method can't show by how much. The charge of 0 may not be stable at all, since the state at a charge of +2 may lie lower. No negative state was found to be stable in the gap.", "Counting from the valence-band top, the study from r²SCAN+rVV10's energies, in the same gap, has (+4/0) unsettled at 0.79 eV. Not all of that study's levels are settled.", "At a charge of 0, it has 1 S at 2.06 Å and 1 Ti at 2.41 Å, and one S atom has moved 1.1 Å away from it. At a charge of +4, it has 3 S at 2.06 to 2.24 Å.", "At a charge of +4 and +2 at least one starting structure didn't settle, or rearranged the whole cell, and is left out. The search stops at a charge of +4, though the defect has more electrons to lose. So a level may be missing where the Fermi level is low. Not every starting structure settled in the search for a distortion that traps an electron at a charge of +4, so a lower state at a charge of +3 may have been missed.", "These further numbers aren't settled. By HSE06's own states, at +4, +3, +2, +1 and 0, (+4/0) lies 0.50 eV below the conduction-band bottom, and (+3/+2) lies 0.32 eV inside the conduction band.", "The remaining notes are on the crystal's structure and ground state.", "At its size, the gap in r²SCAN+rVV10 is typically 20 to 40% too narrow, by our tests, and can be under half the real one."], "on_the_method": {"known_error": "This sort of defect wasn't checked systematically, but donors' levels deeper than 0.1 eV were 0.3 eV from measured ones on average, and anion vacancies' 0.5 eV."}}, "run_times": {"this_property": ["Our DFT code, r²SCAN single point, 2 runs (9 atoms): 7 s (60 k-points) and 16 s (225 k-points) on 4 vCPUs (AMD EPYC).", "Our DFT code, r²SCAN single point with band energies (9 atoms, 120 k-points, bands at 206 k-points): 10 s on 16 vCPUs (AMD EPYC).", "Our DFT code, r²SCAN single point with band energies (9 atoms, 120 k-points, bands at 52 k-points): 15 s on 4 vCPUs (AMD EPYC).", "Our DFT code, HSE06 single point with band energies (9 atoms, 96 k-points, bands at 8 k-points): 60 min on 16 vCPUs (AMD EPYC).", "Our DFT code, r²SCAN single point with band energies (9 atoms, 135 k-points, bands at 4 k-points): 9 s on 4 vCPUs (AMD EPYC).", "Our DFT code, r²SCAN DFPT Γ-point phonons, permittivity and Born charges with their ground state (9 atoms, 225 k-points, further k-points of its own for the field's response): 67 s on 16 vCPUs (AMD EPYC).", "Our DFT code, r²SCAN DFPT Γ-point phonons with their ground state (9 atoms, 960 k-points): 1.7 min on 16 vCPUs (AMD EPYC).", "pydefect, finite-size charge corrections, 35 runs: 2 to 4 s each on 4 vCPUs, summing to 88 s.", "Its runs, timed or not, include those on the perfect crystal, and the semilocal search for the defect's structures."]}}